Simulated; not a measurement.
{"formula": "Fe2TiTe3", "space_group": "P2_1/m", "property": "Bader charges", "method": {"name": "r²SCAN+rVV10, with Bader's analysis of the density", "program": "our DFT code", "known_error": "In our tests on over 100 crystals, our DFT code's and VASP's mean charges of an element differed by 0.01 e in the median, and by about 0.3 e at most, in perchlorates, where our DFT code's match a calculation with all the electrons."}, "notes": ["Sites are numbered by element in the order of the structure's list, and are given only where an element's atoms differ by 0.05 e or more.", "A Bader charge is not an oxidation state: in a salt it's usually smaller, and in an alloy it also counts how the atoms share the space.", "Our own script averages the atoms' charges, and gives any maximum of the density on a bond between two like atoms of a non-metal or metalloid to those atoms.", "Electrons between the atoms, as in an electride, count as an atom's unless the density has a maximum there.", "The values leave out spin–orbit coupling.", "The remaining notes are on the crystal's structure and ground state.", "r²SCAN+rVV10 can give a metal moments that are too large, or that the real one lacks, and can choose the wrong order.", "r²SCAN puts the magnetic metals Cr, Fe and Co too low in energy beside many of their compounds, so this crystal's energy above the hull may be too high."], "structure": {"cell": {"a": 7.828, "b": 3.706, "c": 10.396, "beta": 104.21}, "sites": [["Fe", "2e", 0.0334, 0.25, 0.4319], ["Fe", "2e", 0.6079, 0.25, 0.091], ["Ti", "2e", 0.2239, 0.25, 0.7101], ["Te", "2e", 0.5813, 0.25, 0.8346], ["Te", "2e", 0.7161, 0.25, 0.4852], ["Te", "2e", 0.949, 0.25, 0.1695]], "relaxed_in": "r²SCAN+rVV10", "starting_structure": "a calculated one from the Alexandria database"}, "values": {"mean_charges_e": {"Fe": 0.3, "Ti": 1.36, "Te": -0.65}, "charges_of_unlike_sites_e": {"Fe1": 0.22, "Fe2": 0.37, "Te1": -0.6, "Te2": -0.66, "Te3": -0.7}, "mean_basin_volumes_Å3": {"Fe": 13.9, "Ti": 11.1, "Te": 35.8}}, "ground_state": {"method": "r²SCAN+rVV10", "program": "our DFT code", "energy_above_hull_meV_per_atom": 53, "magnetic_order": "antiferromagnetic"}, "run_times": {"this_property": ["Our DFT code, r²SCAN+rVV10 single point with Bader charges (24 atoms, 168 k-points, spin-polarised): 2.9 min on 16 vCPUs (Intel Xeon)."]}}